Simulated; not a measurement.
{"formula": "Ba6IrF", "space_group": "R-3", "property": "relaxed structure and formation energy", "method": {"name": "r²SCAN", "program": "our DFT code", "known_error": "On alloys and other crystals with few anions or none in our tests, it missed measured formation enthalpies by 0.05 eV per atom and volumes by 1.5% on average. Its competing phases and elements may have used any of our builds. Put on one zero, their energies agreed within 0.13 meV per atom in nine of ten, but about one magnetic run in fifty ended in another state."}, "notes": ["A learned potential took the relaxation's first steps, and DFT finished it. No distortion of lower symmetry was looked for, except any that an order of spins or orbitals brings, so the crystal may be unstable against one.", "The values with spin–orbit coupling rest on a further run, with no atom moved and the spins started along c. All the others leave it out. In our tests on six compounds, our DFT code and VASP differed by 0.01 eV per atom on average in the coupling's effect on the formation energy.", "The hull is built from a list of measured and predicted phases of these elements, in the same method. Most of those were relaxed by a learned potential and then loosely by DFT, which in a few left the potential's cell as it was.", "In our tests the cohesive energies of 22 transition metals missed by 0.4 eV per atom on average, and a compound carries its elements' errors in proportion.", "The states at the Fermi level are averaged over about 0.1 eV.", "The formation energy is relative to bcc Ba, fcc Ir and F₂ molecules.", "Our list of phases has no other structure of this formula, so none was compared.", "r²SCAN can give a metal moments that are too large, or that the real one lacks, and can choose the wrong order."], "caution": "Some of these results are doubtful; see the notes after them.", "values": {"formation_energy_eV_per_atom": -0.831, "energy_above_hull_meV_per_atom": 105, "cohesive_energy_eV_per_atom": 3.36, "band_gap_eV": 0.0, "states_at_fermi_level_per_eV_per_atom": 0.52, "unenhanced_sommerfeld_coefficient_mJ_per_K2_per_mol_of_atoms": 1.22, "density_g_per_cm3": 4.69, "volume_Å3_per_atom": 45.78, "magnetic_order": "ferromagnetic", "kind_of_order_is_decided_in_this_method": false, "net_moment_μB_per_formula_unit": 0.09, "formation_energy_with_spin_orbit_eV_per_atom": -0.816, "band_gap_with_spin_orbit_eV": 0.0, "states_at_fermi_level_with_spin_orbit_per_eV_per_atom": 0.53, "dimensions_of_bonding": 3, "is_polar": false, "nearest_neighbours_Å": {"Ba–Ir": 3.05, "Ba–F": 3.07}, "neighbours": {"Ba": "1 Ir at 3.05 Å and 1 F at 3.07 Å (Ir–Ba–F 137°)", "Ir": "6 Ba at 3.05 Å [octahedron]", "F": "6 Ba at 3.07 Å [FBa₆ octahedron]"}, "lowest_mixture_of_other_formulas": [{"formula": "Ba6Ir", "space_group": "Pnma", "share_of_atoms": 0.656, "formation_energy_eV_per_atom": -0.181, "structure_is_from": "Alexandria"}, {"formula": "BaF2", "space_group": "Fm-3m", "share_of_atoms": 0.188, "formation_energy_eV_per_atom": -4.183, "structure_is_from": "the Materials Project"}, {"formula": "Ba4Ir", "space_group": "Cmmm", "share_of_atoms": 0.156, "formation_energy_eV_per_atom": -0.211, "structure_is_from": "OQMD"}], "energy_above_that_mixture_meV_per_atom": 105}, "structure": {"cell": {"a": 7.677, "c": 21.528}, "sites": [["Ba", "18f", -0.0001, 0.3552, 0.2511], ["Ir", "3a", 0, 0, 0], ["F", "3b", 0, 0, 0.5]], "relaxed_in": "r²SCAN", "before_relaxation": {"source": "a calculated one from the Alexandria database", "space_group": "R-3", "cell": {"a": 7.673, "c": 21.77}, "sites": [["Ba", "18f", 0.0009, 0.3507, 0.251], ["Ir", "3a", 0, 0, 0], ["F", "3b", 0, 0, 0.5]]}}, "notes_on_the_results": {"notes": ["The magnetic order is undecided, since no order with opposed spins was tried."]}, "run_times": {"relaxation_and_ground_state": ["The learned potential PET-MAD, first guess at the structure, which DFT may not use (8 atoms): 20 s on 4 vCPUs (AMD EPYC).", "Our DFT code, r²SCAN single point, 4 runs (8 atoms): from 14 s (98 k-points, light settings) to 53 s (98 k-points, spin-polarised, light settings) on 4 vCPUs (Intel Xeon), summing to 2.3 min.", "Our DFT code, r²SCAN relaxation, 4 runs (8 atoms): from 11 s (100 k-points, 6 steps) to 89 s (320 k-points, spin-polarised, 3 steps) on 16 vCPUs (Intel Xeon), summing to 2.6 min.", "Our DFT code, r²SCAN single point with band energies (8 atoms, 320 k-points, bands at 138 k-points, spin-polarised): 34 s on 16 vCPUs (AMD EPYC).", "Our DFT code, r²SCAN single point with density of states (8 atoms, 4×4×4 k-mesh, 8×8×8 k-mesh for the density of states, spin-polarised): 34 s on 16 vCPUs (Intel Xeon).", "Our DFT code, r²SCAN+SOC single point with density of states (8 atoms, 4×4×4 k-mesh, 8×8×8 k-mesh for the density of states): 55 s on 16 vCPUs (AMD EPYC).", "Together these used 85 vCPU-minutes."]}}